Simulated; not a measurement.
{"formula": "Gd5Si3C", "space_group": "P6_3/mcm", "property": "relaxed structure and formation energy", "method": {"name": "r²SCAN", "program": "dft", "known_error": "On alloys and other crystals with few anions or none in our tests, it missed measured formation enthalpies by 0.05 eV per atom and volumes by 1.5% on average. Its competing phases and elements may have used one too. Put on one zero, their energies agreed within 0.13 meV per atom in nine of ten, but about one magnetic run in fifty ended in another state."}, "notes": ["A learned potential took the relaxation's first steps, and DFT finished it. No distortion of lower symmetry was looked for, except any that an order of spins or orbitals brings, so the crystal may be unstable against one.", "The hull is built from a list of measured and predicted phases of these elements, in the same method. Most of those were relaxed by a learned potential and then loosely by DFT, which in a few left the potential's cell as it was.", "The states at the Fermi level are averaged over about 0.1 eV.", "A label such as Gd1 counts that element's sites, in the structure's order.", "Our list of phases has no other structure of this formula, so none was compared.", "r²SCAN can choose the wrong magnetic order in a metal."], "caution": "Some of these results are doubtful; see the notes after them.", "structure": {"cell": {"a": 8.574, "c": 6.478}, "sites": [["Gd", "4d", "1/3", "2/3", 0], ["Gd", "6g", 0.2222, 0, 0.25], ["Si", "6g", 0.5887, 0, 0.25], ["C", "2b", 0, 0, 0]], "relaxed_in": "r²SCAN", "before_relaxation": {"source": "a calculated one from the Open Quantum Materials Database", "space_group": "P6_3/mcm", "cell": {"a": 8.551, "c": 6.504}, "sites": [["Gd", "4d", "1/3", "2/3", 0], ["Gd", "6g", 0.2235, 0, 0.25], ["Si", "6g", 0.5901, 0, 0.25], ["C", "2b", 0, 0, 0]]}}, "values": {"formation_energy_eV_per_atom": -0.623, "energy_above_hull_meV_per_atom": 80, "cohesive_energy_eV_per_atom": 5.26, "band_gap_eV": 0.0, "states_at_fermi_level_per_eV_per_atom": 0.61, "unenhanced_sommerfeld_coefficient_mJ_per_K2_per_mol_of_atoms": 1.44, "density_g_per_cm3": 7.11, "volume_Å3_per_atom": 22.91, "magnetic_order": "antiferromagnetic", "kind_of_order_is_decided_in_this_method": false, "net_moment_μB_per_formula_unit": 0.0, "dimensions_of_bonding": 3, "is_polar": false, "nearest_neighbours_Å": {"Gd–C": 2.5, "Gd–Si": 3.05}, "neighbours": {"Gd1": "6 Si at 3.05 Å and 8 Gd (2 at 3.24 and 6 at 3.80 Å)", "Gd2": "2 C at 2.50 Å (81° apart), 5 Si (2 at 3.06, 1 at 3.14 and 2 at 3.62 Å) and 10 Gd (2 at 3.30, 4 at 3.76 and 4 at 3.80 Å)", "Si": "9 Gd (7 at 3.05 to 3.14 and 2 at 3.62 Å) and 2 Si at 3.58 Å", "C": "6 Gd at 2.50 Å [CGd₆ octahedron, angles 83 to 97°]"}, "lowest_mixture_of_other_formulas": [{"formula": "Gd5Si4", "space_group": "Pnma", "share_of_atoms": 0.48, "formation_energy_eV_per_atom": -0.817, "structure_is_from": "the Materials Project"}, {"formula": "Gd5Si3", "space_group": "I4/mcm", "share_of_atoms": 0.32, "formation_energy_eV_per_atom": -0.737, "structure_is_by_analogy": true}, {"formula": "Gd4C5", "space_group": "Pbam", "share_of_atoms": 0.2, "formation_energy_eV_per_atom": -0.376, "structure_is_by_analogy": true}], "energy_above_that_mixture_meV_per_atom": 80}, "notes_on_the_results": {"notes": ["The formation energy is relative to ferromagnetic hcp Gd, diamond Si and graphite.", "The Gd₅Si₃ in the mixture lies 9 meV per atom below a measured form, which is in space group P6_3/mcm (COD 1533596).", "The magnetic order is undecided, since the lowest states are too close to rank with confidence.", "In its magnetic order, a distortion strains the crystal by up to 0.3% and shifts atoms by up to 0.04 Å, which is averaged out in the structure that is given."]}, "run_times": {"relaxation_and_ground_state": ["r²SCAN single point (18 atoms, 36 k-points, spin-polarised): 34 s on 4 vCPUs (AMD EPYC).", "r²SCAN single point, 16 runs (spin-polarised): from 15 s (18 atoms, 150 k-points, light settings) to 1.9 min (36 atoms, 144 k-points) on 16 vCPUs (AMD EPYC), summing to 11 min.", "r²SCAN relaxation, 4 runs (spin-polarised): from 31 s (18 atoms, 150 k-points, 4 steps) to 55 s (36 atoms, 48 k-points, 5 steps) on 16 vCPUs (AMD EPYC), summing to 3.0 min.", "r²SCAN single point with band energies (36 atoms, 144 k-points, bands at 80 k-points, spin-polarised): 3.4 min on 16 vCPUs (AMD EPYC).", "Together these used 4.7 vCPU-hours."]}}